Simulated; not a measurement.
{"material": "β-Ga₂O₃/β-Al₀.₂₅Ga₁.₇₅O₃ on β-Ga₂O₃(010)", "family": "junctions of β-Ga₂O₃'s alloys", "design": {"substrate": "beta-Ga2O3", "face": "010", "first": "beta-Ga2O3", "second": "beta-Al0.25Ga1.75O3"}, "junction": "β-Ga₂O₃/β-Al₀.₂₅Ga₁.₇₅O₃ on β-Ga₂O₃(010)", "structure": "β-gallia", "substrate": "β-Ga₂O₃", "face": "(010)", "method": {"program": "dft", "version": "0.2.0 for most permittivities and relaxations of superlattices", "settings": "PAW at 520 eV. Each layer is relaxed in r²SCAN as a strained bulk crystal. Its band edges are those of a dielectric-dependent hybrid, which is PBE0 with its share of exact exchange set once to the inverse of the layer's electronic permittivity in r²SCAN. r²SCAN adds the shifts from a finer k-mesh and from spin–orbit coupling. The potentials at the atoms of an r²SCAN superlattice line up the two layers, whose middles are held while the interfaces relax, and the barriers are the mean of its two interfaces'."}, "check_against_measurements": {"summary": "The barrier for electrons was compared with 10 measured junctions of β-(Al,Ga)₂O₃ on β-Ga₂O₃ (Bhuiyan et al., 2020, 2021 and 2023; Wakabayashi et al., 2018), each a valence offset from photoemission plus measured gaps, with up to 52% Al, which was rounded to eighths. Its mean error was 0.07 eV in a value and 0.12 eV in a change between two junctions, but nine of the ten come from one laboratory and are uncertain by 0.15 to 0.2 eV, and four are on (100), which isn't offered here since its calculated value depends by up to 0.2 eV on where the alloy's cell is cut. The barrier for holes, on which the type of alignment rests, failed its check, and the face's effect, alloys with In or more Al, other substrates and the gaps are unchecked.", "properties": {"barrier for electrons": {"bar": "met", "least_change_taken_as_resolved": "0.2 eV"}}, "failed": {"barrier for holes": "an error in a change of 0.133 eV, against a bar of 0.06 and 0.125 for predicting no change"}}, "warnings": "An alloy is one small ordered cell, the interfaces are undoped, and the atoms don't vibrate. Whether a layer could be grown, or would relax its strain, separate or take another structure, is untested.", "definitions": "The barrier for electrons is the second layer's conduction edge less the first's, and that for holes is the first's valence edge less the second's. Of the four methods, the last is the result, and the only one that the check against measurements speaks of. The substrate only sets the lattice in the plane. Strain is positive under tension, against a lattice that in an alloy is interpolated linearly between calculated ones.", "barriers_from_the_first_layer_into_the_second_eV": {"r²SCAN": {"electrons": 0.204, "holes": -0.074}, "HSE06": {"electrons": 0.192, "holes": -0.071}, "dielectric-dependent hybrid": {"electrons": 0.221, "holes": -0.022}, "that hybrid with spin–orbit coupling": {"electrons": 0.221, "holes": -0.022}}, "calculated_alignment": "between straddling and staggered, as one barrier is under 0.1 eV", "layers": [{"material": "β-Ga₂O₃", "is_an_ordered_model_of_an_alloy": false, "strains_along_the_cell_vectors_in_the_plane_percent": [0.0, 0.0], "principal_strains_in_the_plane_percent": [0.0, 0.0], "strain_along_the_growth_percent": -0.0, "mean_bonds_A": {"Ga–O": 1.998, "Ga–O in tetrahedra": 1.844}, "electronic_permittivity_r2scan": 3.77, "share_of_exact_exchange": 0.265, "orbitals_of_the_edges_r2scan": {"valence": {"O 2p": 0.986, "Ga 4p": 0.005, "Ga 3d": 0.007}, "conduction": {"O 2s": 0.318, "O 2p": 0.009, "Ga 4s": 0.66, "Ga 4p": 0.012}}, "gap_eV": {"r²SCAN": 3.023, "HSE06": 4.17, "dielectric-dependent hybrid": 5.04, "that hybrid with spin–orbit coupling": 5.041}, "structure_before_relaxing_A": {"symbols": ["O", "O", "O", "O", "O", "O", "O", "O", "O", "O", "O", "O", "Ga", "Ga", "Ga", "Ga", "Ga", "Ga", "Ga", "Ga"], "cell": [[5.809, 0.0, 0.0], [-2.925066, 11.899769, 0.0], [0.0, 0.0, 3.039]], "positions": [[0.156354, 1.963462, 0.0], [2.764431, 2.05866, 0.0], [0.04208, 5.902285, 0.0], [2.841854, 5.997484, 0.0], [0.119503, 9.841109, 0.0], [2.72758, 9.936307, 0.0], [4.304387, 0.047599, 1.5195], [1.582036, 3.891225, 1.5195], [4.190113, 3.986423, 1.5195], [-1.306179, 7.913346, 1.5195], [1.301898, 8.008545, 1.5195], [-1.420453, 11.85217, 1.5195], [2.990452, 4.045922, 0.0], [-0.106518, 7.853848, 0.0], [1.356015, 1.903963, 1.5195], [1.527919, 9.995806, 1.5195], [4.354899, 1.070979, 0.0], [-1.470965, 10.82879, 0.0], [-0.008432, 4.878905, 1.5195], [2.892366, 7.020864, 1.5195]]}, "structure_after_relaxing_A": {"symbols": ["O", "O", "O", "O", "O", "O", "O", "O", "O", "O", "O", "O", "Ga", "Ga", "Ga", "Ga", "Ga", "Ga", "Ga", "Ga"], "cell": [[5.809, 0.0, 0.0], [-2.925066, 11.899769, 0.0], [0.0, 0.0, 3.038931]], "positions": [[0.15384, 1.95406, 0.0], [2.766487, 2.062662, 0.0], [0.036774, 5.905395, 0.0], [2.84716, 5.994374, 0.0], [0.117447, 9.837107, 0.0], [2.730094, 9.945709, 0.0], [4.309693, 0.04449, 1.519465], [1.57998, 3.887223, 1.519465], [4.192627, 3.995825, 1.519465], [-1.308693, 7.903944, 1.519465], [1.303954, 8.012546, 1.519465], [-1.425759, 11.855279, 1.519465], [2.983887, 4.061075, 0.0], [-0.099953, 7.838694, 0.0], [1.36258, 1.88881, 1.519465], [1.521354, 10.01096, 1.519465], [4.352297, 1.077577, 0.0], [-1.468363, 10.822192, 0.0], [-0.00583, 4.872308, 1.519465], [2.889764, 7.027461, 1.519465]]}}, {"material": "β-Al₀.₂₅Ga₁.₇₅O₃", "is_an_ordered_model_of_an_alloy": true, "strains_along_the_cell_vectors_in_the_plane_percent": [0.41, 0.46], "principal_strains_in_the_plane_percent": [0.41, 0.48], "strain_along_the_growth_percent": -0.43, "mean_bonds_A": {"Al–O": 1.945, "Ga–O": 1.997, "Ga–O in tetrahedra": 1.846}, "electronic_permittivity_r2scan": 3.67, "share_of_exact_exchange": 0.272, "orbitals_of_the_edges_r2scan": {"valence": {"O 2p": 0.985, "Ga 4p": 0.006, "Ga 3d": 0.006}, "conduction": {"O 2s": 0.312, "O 2p": 0.026, "Al 3s": 0.039, "Ga 4s": 0.607, "Ga 4p": 0.015}}, "gap_eV": {"r²SCAN": 3.154, "HSE06": 4.292, "dielectric-dependent hybrid": 5.239, "that hybrid with spin–orbit coupling": 5.24}, "structure_before_relaxing_A": {"symbols": ["O", "O", "O", "O", "O", "O", "O", "O", "O", "O", "O", "O", "Al", "Ga", "Ga", "Ga", "Ga", "Ga", "Ga", "Ga"], "cell": [[5.809, 0.0, 0.0], [-2.925066, 11.899769, 0.0], [0.0, 0.0, 3.014985]], "positions": [[0.156354, 1.963462, 0.0], [2.764431, 2.05866, 0.0], [0.04208, 5.902285, 0.0], [2.841854, 5.997484, 0.0], [0.119503, 9.841109, 0.0], [2.72758, 9.936307, 0.0], [4.304387, 0.047599, 1.507493], [1.582036, 3.891225, 1.507493], [4.190113, 3.986423, 1.507493], [-1.306179, 7.913346, 1.507493], [1.301898, 8.008545, 1.507493], [-1.420453, 11.85217, 1.507493], [2.990452, 4.045922, 0.0], [-0.106518, 7.853848, 0.0], [1.356015, 1.903963, 1.507493], [1.527919, 9.995806, 1.507493], [4.354899, 1.070979, 0.0], [-1.470965, 10.82879, 0.0], [-0.008432, 4.878905, 1.507493], [2.892366, 7.020864, 1.507493]]}, "structure_after_relaxing_A": {"symbols": ["O", "O", "O", "O", "O", "O", "O", "O", "O", "O", "O", "O", "Al", "Ga", "Ga", "Ga", "Ga", "Ga", "Ga", "Ga"], "cell": [[5.809, 0.0, 0.0], [-2.925066, 11.899769, 0.0], [0.0, 0.0, 3.009877]], "positions": [[0.160487, 1.993425, 0.0], [2.79136, 2.129432, 0.0], [0.03143, 5.880489, 0.0], [2.842587, 5.92308, 0.0], [0.115785, 9.829417, 0.0], [2.735962, 9.956781, 0.0], [4.311138, 0.058715, 1.504938], [1.615019, 3.909708, 1.504938], [4.132336, 4.01775, 1.504938], [-1.324289, 7.877501, 1.504938], [1.308981, 7.993755, 1.504938], [-1.411767, 11.883042, 1.504938], [2.973799, 4.062206, 0.0], [-0.103024, 7.811971, 0.0], [1.385064, 1.917858, 1.504938], [1.520453, 10.008525, 1.504938], [4.359147, 1.108296, 0.0], [-1.46156, 10.830242, 0.0], [-0.025392, 4.829126, 1.504938], [2.881826, 6.976373, 1.504938]]}}], "superlattice": {"thicknesses_A": {"β-Al₀.₂₅Ga₁.₇₅O₃": 10.5, "β-Ga₂O₃": 10.6}, "atoms_held": [2, 5, 9, 12, 16, 19, 22, 25, 29, 32, 36, 39, 44, 47, 50, 53, 58, 61, 64, 67, 71, 74, 78, 81, 85, 88, 93, 96, 100, 103, 107, 110, 113, 116, 121, 124, 127, 130, 135, 138], "structure_before_relaxing_A": {"symbols": ["O", "O", "O", "O", "O", "O", "O", "O", "O", "O", "O", "O", "O", "O", "O", "O", "O", "O", "O", "O", "O", "O", "O", "O", "O", "O", "O", "O", "O", "O", "O", "O", "O", "O", "O", "O", "O", "O", "O", "O", "O", "O", "Al", "Al", "Al", "Al", "Ga", "Ga", "Ga", "Ga", "Ga", "Ga", "Ga", "Ga", "Ga", "Ga", "Ga", "Ga", "Ga", "Ga", "Ga", "Ga", "Ga", "Ga", "Ga", "Ga", "Ga", "Ga", "Ga", "Ga", "O", "O", "O", "O", "O", "O", "O", "O", "O", "O", "O", "O", "O", "O", "O", "O", "O", "O", "O", "O", "O", "O", "O", "O", "O", "O", "O", "O", "O", "O", "O", "O", "O", "O", "O", "O", "O", "O", "O", "O", "O", "O", "Ga", "Ga", "Ga", "Ga", "Ga", "Ga", "Ga", "Ga", "Ga", "Ga", "Ga", "Ga", "Ga", "Ga", "Ga", "Ga", "Ga", "Ga", "Ga", "Ga", "Ga", "Ga", "Ga", "Ga", "Ga", "Ga", "Ga", "Ga"], "cell": [[5.809, 0.0, 0.0], [-2.925066, 11.899769, 0.0], [0.0, 0.0, 21.170828]], "positions": [[0.160487, 1.993425, 0.0], [0.160487, 1.993425, 3.009877], [0.160487, 1.993425, 6.019754], [0.160487, 1.993425, 9.029631], [2.79136, 2.129432, 3.009877], [2.79136, 2.129432, 6.019754], [2.79136, 2.129432, 9.029631], [0.03143, 5.880489, 0.0], [0.03143, 5.880489, 3.009877], [0.03143, 5.880489, 6.019754], [0.03143, 5.880489, 9.029631], [2.842587, 5.92308, 3.009877], [2.842587, 5.92308, 6.019754], [2.842587, 5.92308, 9.029631], [0.115785, 9.829417, 0.0], [0.115785, 9.829417, 3.009877], [0.115785, 9.829417, 6.019754], [0.115785, 9.829417, 9.029631], [2.735962, 9.956781, 3.009877], [2.735962, 9.956781, 6.019754], [2.735962, 9.956781, 9.029631], [4.311138, 0.058715, 1.504938], [4.311138, 0.058715, 4.514815], [4.311138, 0.058715, 7.524692], [1.615019, 3.909708, 1.504938], [1.615019, 3.909708, 4.514815], [1.615019, 3.909708, 7.524692], [1.615019, 3.909708, 10.534569], [4.132336, 4.01775, 1.504938], [4.132336, 4.01775, 4.514815], [4.132336, 4.01775, 7.524692], [-1.324289, 7.877501, 1.504938], [-1.324289, 7.877501, 4.514815], [-1.324289, 7.877501, 7.524692], [-1.324289, 7.877501, 10.534569], [1.308981, 7.993755, 1.504938], [1.308981, 7.993755, 4.514815], [1.308981, 7.993755, 7.524692], [-1.411767, 11.883042, 1.504938], [-1.411767, 11.883042, 4.514815], [-1.411767, 11.883042, 7.524692], [-1.411767, 11.883042, 10.534569], [2.973799, 4.062206, 0.0], [2.973799, 4.062206, 3.009877], [2.973799, 4.062206, 6.019754], [2.973799, 4.062206, 9.029631], [-0.103024, 7.811971, 3.009877], [-0.103024, 7.811971, 6.019754], [-0.103024, 7.811971, 9.029631], [1.385064, 1.917858, 1.504938], [1.385064, 1.917858, 4.514815], [1.385064, 1.917858, 7.524692], [1.520453, 10.008525, 1.504938], [1.520453, 10.008525, 4.514815], [1.520453, 10.008525, 7.524692], [1.520453, 10.008525, 10.534569], [4.359147, 1.108296, 0.0], [4.359147, 1.108296, 3.009877], [4.359147, 1.108296, 6.019754], [4.359147, 1.108296, 9.029631], [-1.46156, 10.830242, 3.009877], [-1.46156, 10.830242, 6.019754], [-1.46156, 10.830242, 9.029631], [-0.025392, 4.829126, 1.504938], [-0.025392, 4.829126, 4.514815], [-0.025392, 4.829126, 7.524692], [2.881826, 6.976373, 1.504938], [2.881826, 6.976373, 4.514815], [2.881826, 6.976373, 7.524692], [2.881826, 6.976373, 10.534569], [0.15384, 1.95406, 12.054035], [0.15384, 1.95406, 15.092966], [0.15384, 1.95406, 18.131897], [2.766487, 2.062662, 12.054035], [2.766487, 2.062662, 15.092966], [2.766487, 2.062662, 18.131897], [2.766487, 2.062662, 0.0], [0.036774, 5.905395, 12.054035], [0.036774, 5.905395, 15.092966], [0.036774, 5.905395, 18.131897], [2.84716, 5.994374, 12.054035], [2.84716, 5.994374, 15.092966], [2.84716, 5.994374, 18.131897], [2.84716, 5.994374, 0.0], [0.117447, 9.837107, 12.054035], [0.117447, 9.837107, 15.092966], [0.117447, 9.837107, 18.131897], [2.730094, 9.945709, 12.054035], [2.730094, 9.945709, 15.092966], [2.730094, 9.945709, 18.131897], [2.730094, 9.945709, 0.0], [4.309693, 0.04449, 10.534569], [4.309693, 0.04449, 13.5735], [4.309693, 0.04449, 16.612431], [4.309693, 0.04449, 19.651362], [1.57998, 3.887223, 13.5735], [1.57998, 3.887223, 16.612431], [1.57998, 3.887223, 19.651362], [4.192627, 3.995825, 10.534569], [4.192627, 3.995825, 13.5735], [4.192627, 3.995825, 16.612431], [4.192627, 3.995825, 19.651362], [-1.308693, 7.903944, 13.5735], [-1.308693, 7.903944, 16.612431], [-1.308693, 7.903944, 19.651362], [1.303954, 8.012546, 10.534569], [1.303954, 8.012546, 13.5735], [1.303954, 8.012546, 16.612431], [1.303954, 8.012546, 19.651362], [-1.425759, 11.855279, 13.5735], [-1.425759, 11.855279, 16.612431], [-1.425759, 11.855279, 19.651362], [2.983887, 4.061075, 12.054035], [2.983887, 4.061075, 15.092966], [2.983887, 4.061075, 18.131897], [-0.099953, 7.838694, 12.054035], [-0.099953, 7.838694, 15.092966], [-0.099953, 7.838694, 18.131897], [-0.099953, 7.838694, 0.0], [1.36258, 1.88881, 10.534569], [1.36258, 1.88881, 13.5735], [1.36258, 1.88881, 16.612431], [1.36258, 1.88881, 19.651362], [1.521354, 10.01096, 13.5735], [1.521354, 10.01096, 16.612431], [1.521354, 10.01096, 19.651362], [4.352297, 1.077577, 12.054035], [4.352297, 1.077577, 15.092966], [4.352297, 1.077577, 18.131897], [-1.468363, 10.822192, 12.054035], [-1.468363, 10.822192, 15.092966], [-1.468363, 10.822192, 18.131897], [-1.468363, 10.822192, 0.0], [-0.00583, 4.872308, 10.534569], [-0.00583, 4.872308, 13.5735], [-0.00583, 4.872308, 16.612431], [-0.00583, 4.872308, 19.651362], [2.889764, 7.027461, 13.5735], [2.889764, 7.027461, 16.612431], [2.889764, 7.027461, 19.651362]]}, "structure_after_relaxing_A": {"symbols": ["O", "O", "O", "O", "O", "O", "O", "O", "O", "O", "O", "O", "O", "O", "O", "O", "O", "O", "O", "O", "O", "O", "O", "O", "O", "O", "O", "O", "O", "O", "O", "O", "O", "O", "O", "O", "O", "O", "O", "O", "O", "O", "Al", "Al", "Al", "Al", "Ga", "Ga", "Ga", "Ga", "Ga", "Ga", "Ga", "Ga", "Ga", "Ga", "Ga", "Ga", "Ga", "Ga", "Ga", "Ga", "Ga", "Ga", "Ga", "Ga", "Ga", "Ga", "Ga", "Ga", "O", "O", "O", "O", "O", "O", "O", "O", "O", "O", "O", "O", "O", "O", "O", "O", "O", "O", "O", "O", "O", "O", "O", "O", "O", "O", "O", "O", "O", "O", "O", "O", "O", "O", "O", "O", "O", "O", "O", "O", "O", "O", "Ga", "Ga", "Ga", "Ga", "Ga", "Ga", "Ga", "Ga", "Ga", "Ga", "Ga", "Ga", "Ga", "Ga", "Ga", "Ga", "Ga", "Ga", "Ga", "Ga", "Ga", "Ga", "Ga", "Ga", "Ga", "Ga", "Ga", "Ga"], "cell": [[5.809, 0.0, 0.0], [-2.925066, 11.899769, 0.0], [0.0, 0.0, 21.170828]], "positions": [[0.160127, 1.971061, -0.008421], [0.161799, 1.988398, 3.005833], [0.160487, 1.993425, 6.019754], [0.160443, 1.973438, 9.030806], [2.791363, 2.128604, 3.006154], [2.79136, 2.129432, 6.019754], [2.787927, 2.12127, 9.027133], [0.034886, 5.895528, -0.001612], [0.031142, 5.881526, 3.00853], [0.03143, 5.880489, 6.019754], [0.036206, 5.896239, 9.02474], [2.840811, 5.924541, 3.007123], [2.842587, 5.92308, 6.019754], [2.843386, 5.929744, 9.035376], [0.115279, 9.831057, -0.008899], [0.115344, 9.828757, 3.008035], [0.115785, 9.829417, 6.019754], [0.116011, 9.832222, 9.031633], [2.734582, 9.958298, 3.006973], [2.735962, 9.956781, 6.019754], [2.733848, 9.951804, 9.035668], [4.309081, 0.055867, 1.498468], [4.311138, 0.058715, 4.514815], [4.310448, 0.056953, 7.524887], [1.611467, 3.90922, 1.501963], [1.615019, 3.909708, 4.514815], [1.61333, 3.909702, 7.523232], [1.598373, 3.898108, 10.491569], [4.130001, 4.022903, 1.507955], [4.132336, 4.01775, 4.514815], [4.132165, 4.020676, 7.518069], [-1.325882, 7.880008, 1.50028], [-1.324289, 7.877501, 4.514815], [-1.325609, 7.88126, 7.524655], [-1.316735, 7.889871, 10.541406], [1.309045, 7.996727, 1.500186], [1.308981, 7.993755, 4.514815], [1.309479, 7.996563, 7.524449], [-1.412586, 11.875944, 1.497622], [-1.411767, 11.883042, 4.514815], [-1.412675, 11.877433, 7.527598], [-1.418216, 11.869343, 10.546462], [2.9655, 4.059955, 0.012661], [2.973226, 4.061886, 3.012058], [2.973799, 4.062206, 6.019754], [2.966459, 4.059642, 9.010752], [-0.104143, 7.813563, 3.007809], [-0.103024, 7.811971, 6.019754], [-0.102492, 7.823601, 9.029013], [1.382893, 1.91071, 1.497933], [1.385064, 1.917858, 4.514815], [1.383543, 1.910927, 7.526726], [1.521477, 10.008764, 1.498927], [1.520453, 10.008525, 4.514815], [1.521149, 10.009803, 7.525517], [1.520866, 10.009184, 10.544942], [4.352871, 1.100442, -0.012127], [4.358627, 1.104783, 3.005669], [4.359147, 1.108296, 6.019754], [4.353905, 1.101749, 9.034429], [-1.461734, 10.830076, 3.007738], [-1.46156, 10.830242, 6.019754], [-1.464773, 10.826914, 9.034876], [-0.02747, 4.834872, 1.500141], [-0.025392, 4.829126, 4.514815], [-0.026226, 4.833234, 7.526166], [2.880772, 6.976732, 1.500187], [2.881826, 6.976373, 4.514815], [2.88159, 6.978102, 7.524525], [2.885701, 7.000249, 10.530866], [0.154882, 1.973195, 12.055274], [0.15384, 1.95406, 15.092966], [0.154207, 1.969144, 18.133948], [2.771369, 2.071013, 12.052883], [2.766487, 2.062662, 15.092966], [2.770649, 2.070728, 18.134696], [2.787374, 2.121517, -0.004999], [0.031217, 5.888307, 12.049286], [0.036774, 5.905395, 15.092966], [0.029265, 5.890006, 18.140874], [2.8451, 5.98584, 12.06079], [2.84716, 5.994374, 15.092966], [2.843778, 5.987291, 18.12644], [2.841776, 5.930186, -0.013005], [0.11711, 9.833595, 12.055558], [0.117447, 9.837107, 15.092966], [0.116332, 9.832928, 18.134857], [2.732256, 9.950591, 12.059909], [2.730094, 9.945709, 15.092966], [2.730052, 9.951297, 18.130271], [2.73299, 9.952763, -0.013215], [4.310804, 0.051153, 10.541988], [4.310575, 0.045616, 13.573912], [4.309693, 0.04449, 16.612431], [4.308944, 0.050748, 19.649501], [1.583051, 3.886866, 13.57208], [1.57998, 3.887223, 16.612431], [1.595964, 3.897638, 19.698484], [4.162636, 4.007435, 10.476856], [4.193252, 3.991843, 13.568415], [4.192627, 3.995825, 16.612431], [4.159552, 4.00976, 19.712314], [-1.307298, 7.900244, 13.573132], [-1.308693, 7.903944, 16.612431], [-1.31773, 7.888624, 19.650082], [1.306628, 8.002542, 10.541841], [1.303686, 8.009754, 13.572846], [1.303954, 8.012546, 16.612431], [1.30576, 8.001988, 19.649564], [-1.42448, 11.860827, 13.576384], [-1.425759, 11.855279, 16.612431], [-1.418765, 11.868678, 19.64563], [2.994572, 4.062281, 12.036274], [2.983887, 4.061075, 15.092966], [2.992878, 4.062572, 18.149115], [-0.1007, 7.826157, 12.053163], [-0.099953, 7.838694, 15.092966], [-0.102614, 7.827844, 18.136106], [-0.104098, 7.823399, -0.006054], [1.374156, 1.903605, 10.541477], [1.364741, 1.895719, 13.576029], [1.36258, 1.88881, 16.612431], [1.372647, 1.903981, 19.650023], [1.520863, 10.009235, 13.573944], [1.521354, 10.01096, 16.612431], [1.520402, 10.008169, 19.647005], [4.35851, 1.083021, 12.058903], [4.352297, 1.077577, 15.092966], [4.356828, 1.080095, 18.130367], [-1.465004, 10.825341, 12.059172], [-1.468363, 10.822192, 15.092966], [-1.466119, 10.823722, 18.132764], [-1.464961, 10.827687, -0.011536], [-0.014701, 4.84986, 10.530455], [-0.004088, 4.867508, 13.575472], [-0.00583, 4.872308, 16.612431], [-0.016551, 4.85114, 19.661246], [2.89013, 7.02516, 13.573766], [2.889764, 7.027461, 16.612431], [2.884419, 6.998464, 19.659783]]}}, "run_times": ["r²SCAN relaxation of a strained layer in the DFT code, 2 runs (20 atoms): 43 to 64 s each on 16 vCPUs (AMD EPYC, Intel Xeon).", "r²SCAN bands and permittivity of a strained layer in the DFT code, 2 runs (20 atoms): 416 to 545 s each on 16 vCPUs (AMD EPYC, Intel Xeon).", "r²SCAN, HSE06, dielectric-dependent hybrid and spin–orbit levels of a strained layer in the DFT code, 2 runs (20 atoms): 74 to 196 s each on 16 vCPUs (AMD EPYC, Intel Xeon).", "r²SCAN relaxation of the superlattice (140 atoms): 355 s on 16 vCPUs (AMD EPYC)."]}